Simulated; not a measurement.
{"property": "migration barrier of a dopant or an impurity", "host": "ZnS", "host_structure": "zinc-blende", "guest": "Ge", "defect": "interstitial Ge", "charge": 2, "unpaired_electrons": 0, "choice_of_charge": "A rough first look in r²SCAN tried the charges +4, +2 and 0. This one was taken as the lowest of those over part of the gap. It needn't be the stable one at a given Fermi level.", "definition": "The highest point of the lowest path that was found on which the guest can travel without end in at least one direction, counted from the defect's lowest form (a form is a relaxed local minimum), at a fixed charge and spin. As for diffusion in equilibrium, the path needn't pass through that form, though a guest that starts there has to get out of it first. The guest may take a host atom's site while that atom stays beside it (within 3.3 Å for the lowest form, unless the path has a lower one, and about 4.7 Å on the way, or 0.3 Å more in the larger cell). It leaves out the energy to form the defect, and any trapping at others.", "method": "Plane-wave PAW DFT in our DFT code, on the host's r²SCAN lattice, with the supercell fixed and all atoms free. Forms were relaxed from many starts and joined by climbing-image elastic bands, in r²SCAN at 420 eV, in 64 sites with 2×2×2 k-points. The search then went on from its low forms and hops in 216 sites with one mean-value k-point. In all it took 77 relaxations and 44 bands in r²SCAN. r²SCAN's barrier is from single points on the deciding structures, at 520 eV with 2×2×2 k-points. HSE06's adds to each of those the change from r²SCAN to HSE06 in the 64-site cell, where both relaxed the forms and the bands. HSE06 had no search of its own. The barrier has no spin polarisation. Single points at 420 eV, with the searches' k-points, then tested the lowest form and the highest saddle against r²SCAN's triplet and, if that lay under 2.5 eV above, against a start with opposite spins. Warnings about magnetism can come from those. A charged cell has a uniform background, and no correction, which would nearly cancel in a barrier. There is no zero-point, thermal, spin–orbit or added dispersion term.", "known_errors": "Against measured barriers of interstitials, r²SCAN missed 13 in covalent semiconductors, mostly silicon, by 0.11 eV on average (at worst 0.75 too low); 5 of H, Li and He in TiO₂, SnO₂ and In₂O₃ by 0.42 eV on average (at worst 1.15 too low); and 10 loosely measured ones, most in nitrides, by 0.43 eV on average (at worst 1.15 too low). HSE06 did about as well. None was of a halogen or in HfO₂, ZrO₂ or Al₂O₃, and a measured barrier can include trapping or be along a harder direction. The search can miss a lower form or path. A second one, with other random starts and twice the effort, moved 3 of 97 barriers by over 0.1 eV. VASP, on the same structures, came within 0.02 eV of 18 r²SCAN barriers of closed-shell defects in hosts with a gap, on average, and 0.11 at worst.", "doubts": ["Some of these results are doubtful; see the notes after them."], "migration_barrier_eV": {"r2SCAN": 0.45, "HSE06": 0.48}, "r2SCAN_barrier_is_for_travel": "in all three dimensions", "directions": {"about": "These are r²SCAN's as relaxed, and those by extent count from form A. Directions and planes are in the conventional cell, and stand for their equivalents, which together may span more dimensions than one path does. All but the lowest had a lighter search, and so are upper bounds.", "r2SCAN_barriers_by_extent_of_travel_eV": {"in all three dimensions": 0.46}}, "path": {"about": "Structures and energies here are r²SCAN's as relaxed, before the final single points, and energies count from form A. A letter stands for all of a form's copies by symmetry, and a hop may be taken either way. Up to five of the lowest forms are listed, with those on the path. Other atoms than those named may lie well off their sites.", "forms": {"A": {"r2SCAN_energy_eV": 0.0, "is": "Ge between the sites. Nearest to the guest are 4 Zn at 2.61 to 2.63 Å and 6 S at 2.69 to 2.74 Å."}, "B": {"r2SCAN_energy_eV": 0.02, "is": "Ge between the sites. Nearest to the guest are 1 S at 2.39 Å, 4 Zn at 2.60 to 2.73 Å and 4 S at 2.74 to 2.77 Å."}, "C": {"r2SCAN_energy_eV": 0.38, "is": "Ge between the sites. Nearest to the guest are 4 S at 2.46 Å and 6 Zn at 2.91 Å."}, "D": {"r2SCAN_energy_eV": 0.53, "is": "Ge between the sites. Nearest to the guest are 1 S at 2.25 Å, 2 S at 2.51 to 2.52 Å and 1 Zn at 2.61 Å."}}, "hops": [{"hop": 1, "between": ["A", "A"], "largest_moves": "Ge by 3.8 Å", "r2SCAN_energies_along_it_eV": [0.0, 0.33, 0.3, 0.36, 0.46, 0.27, 0.12, 0.0], "is_the_highest": true}], "a_sequence_of_hops_that_repeats": [1], "at_the_highest_saddle": "Nearest to the guest are 2 S at 2.38 Å and 1 S at 2.84 Å."}, "r2SCAN_as_relaxed_by_sites_in_the_supercell_eV": {"64": 0.53, "216": 0.46}, "structures": {"about": "The cells are the host's r²SCAN ones. The atoms are those within 4.5 Å of the guest, in Å from it, as r²SCAN relaxed them. The saddle needn't lie beside the lowest form.", "space_group": "F-43m (216)", "conventional_cell_ang": [[5.389, 0.0, 0.0], [0.0, 5.389, 0.0], [0.0, 0.0, 5.389]], "supercell_ang": [[0.0, -16.167, 0.0], [-16.167, 0.0, 0.0], [0.0, 0.0, -16.167]], "lowest_form": ["Ge 0.00 0.00 0.00", "Zn 1.52 -1.51 -1.50", "Zn -1.53 1.54 -1.48", "Zn -1.53 -1.48 1.54", "Zn 1.49 1.53 1.54", "S -0.01 0.01 -2.69", "S -0.01 -2.70 0.02", "S 2.70 0.01 0.02", "S -2.73 0.02 0.02", "S -0.01 2.74 0.02", "S -0.01 0.02 2.74"], "highest_saddle": ["Ge 0.00 0.00 0.00", "S -0.85 -2.04 0.89", "S 2.04 0.85 0.89", "S -1.08 1.08 -2.39", "S 1.78 -1.78 -1.88", "Zn -2.23 -0.56 2.16", "Zn 0.56 2.23 2.16", "Zn 0.43 -0.43 -3.14", "Zn -2.26 2.26 -0.59", "S -0.82 0.82 3.42", "S -3.49 0.80 0.72", "S -0.80 3.49 0.72", "Zn -2.20 -3.25 -0.62", "Zn 3.25 2.20 -0.62", "Zn 0.59 -3.32 2.20", "Zn 3.32 -0.59 2.20", "Zn -2.46 -0.52 -3.48", "Zn 0.52 2.46 -3.48", "S 1.89 -1.89 3.47", "S -3.53 -1.87 -1.97", "S 1.87 3.53 -1.97"]}, "notes_on_the_results": {"doubts": ["The lowest form's or the saddle's largest moves, in the smaller cell and then in HSE06, add up to over 0.8 Å, so HSE06's value is less sure."]}, "warnings_in_any_run_including_those_set_aside": {"cutoff_below_recommended": "The cutoff of 420 eV is below the recommended 500 eV.", "neb_end_point": "The first end point is at least 0.023 eV higher than another geometry on the same side of the energy maximum, so the barrier from this end point is underestimated.", "barrier_in_doubt": "The path is highest at an end point, so it has no barrier, to the accuracy of force_tolerance.", "lost_moment": "An atom or the cell lost its initial magnetic moment."}, "run_times": ["a first look at one charge, with several r²SCAN relaxations side by side, in our DFT code (65 atoms): 233 s on 16 vCPUs (AMD EPYC).", "a stretch of the search, which is many r²SCAN relaxations and elastic bands, in our DFT code, 3 runs (65 to 217 atoms): 3,920 to 7,052 s each on 16 vCPUs (AMD EPYC).", "r²SCAN single point, in our DFT code, 2 runs (65 atoms): 45 to 46 s each on 16 vCPUs (AMD EPYC).", "r²SCAN single point, at the higher cutoff and on the finer mesh, in our DFT code, 3 runs (217 atoms): 293 to 341 s each on 16 vCPUs (AMD EPYC).", "relaxations in r²SCAN and then in HSE06, in our DFT code, 2 runs (65 atoms): 183 to 187 s each on 16 vCPUs (AMD EPYC).", "elastic bands in r²SCAN and then in HSE06, with their ends' relaxations, in our DFT code (65 atoms): 1,207 s on 16 vCPUs (AMD EPYC).", "HSE06 single point, in our DFT code (65 atoms): 149 s on 16 vCPUs (AMD EPYC).", "r²SCAN single points that test a closed shell against spin-polarised states, in our DFT code (217 atoms): 669 s on 16 vCPUs (AMD EPYC).", "r²SCAN and HSE06 single points that test a closed shell against spin-polarised states, in our DFT code, 2 runs (65 atoms): 440 to 500 s each on 16 vCPUs (AMD EPYC)."]}